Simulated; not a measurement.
{"formula": "FeCr2Te4", "space_group": "C2/m", "property": "pair of antisites", "of": {"defect": "Cr and Fe on each other's sites", "charge": 0}, "method": {"name": "r²SCAN supercell, relaxed in a fixed cell", "program": "dft", "known_error": "It wasn't checked against measurement; in our tests larger cells changed it by up to 0.52 eV, and may change it by more where the two atoms aren't neighbours or leave their sites."}, "notes": ["Two nearby atoms of unlike elements, from among Cr, Fe and Te, were exchanged in a ferromagnetic supercell of 56 atoms that repeats every 10.8 Å, and all atoms were relaxed in the fixed cell.", "An element's sites are numbered in the order in which the structure lists them.", "The values leave out spin–orbit coupling.", "The remaining notes are on the crystal's structure and ground state.", "r²SCAN can give a metal moments that are too large, or that the real one lacks, and can choose the wrong order."], "structure": {"cell": {"a": 13.922, "b": 4.091, "c": 6.976, "beta": 120.53}, "sites": [["Fe", "2a", 0, 0, 0], ["Cr", "4i", 0.2518, 0, 0.2612], ["Te", "4i", 0.1256, 0, 0.4597], ["Te", "4i", 0.3718, 0, 0.0379]], "relaxed_in": "r²SCAN", "starting_structure": "a calculated one from the Materials Cloud three-dimensional crystals database, as copied in the data set Massive Atomic Diversity"}, "values": {"energy_to_exchange_two_nearby_atoms_eV": 0.21}, "ground_state": {"method": "r²SCAN", "program": "dft", "energy_above_hull_meV_per_atom": 52, "magnetic_order": "ferromagnetic"}, "notes_on_the_results": {"notes": ["The cheapest pair that stays exchanged is Cr–Fe (3.02 Å), whose exchange takes 0.21 eV.", "The mean distance to the atoms that were nearest to each site goes from 2.81 to 2.81 Å with Fe on Cr's site (1 Cr and 6 Te, which end at 2.69 to 2.95 Å) and from 2.85 to 2.87 Å with Cr on Fe's site (1 Fe, 1 Cr and 6 Te, which end at 2.75 to 3.20 Å).", "The exchanged atoms' moments: Fe −3.3 μB, against +3.2 on its own site; Cr +3.5 μB, against +3.3 on its own site. Each is counted in a sphere whose size follows the atom's shortest bond, so part of a change can come from that. It changes the crystal's net moment by −6.64 μB.", "A learned potential (PET-OMat) gave DFT its first guesses, and found no other low minimum by pushing the atoms around this pair, leaving aside any in which it goes back. Also relaxed: Fe–Te1 (4.94 Å), 4.40 eV higher; Fe–Te1 (4.89 Å) from a pushed guess, 4.55 eV higher; Cr–Te1 (4.92 Å), 4.64 eV higher; Cr–Te1 (5.10 Å), 4.65 eV higher; Cr–Te1 (5.08 Å), 4.67 eV higher; Cr–Te1 (4.94 Å), 4.68 eV higher; Cr–Te2 (5.12 Å), 4.70 eV higher; Fe–Te1 (5.06 Å), 4.76 eV higher; Cr–Te2 (5.03 Å), 4.76 eV higher; Cr–Te2 (4.79 Å), 4.76 eV higher; Cr–Te2 (4.96 Å), 4.91 eV higher; Fe–Te1 (4.89 Å) from its first guess, 4.95 eV higher; and 1 more. Part of that comparison is only on the relaxation's coarser k-points. Fe–Te1 (2.76 Å), Fe–Te2 (2.81 Å), Cr–Te2 (2.80 Å) and Cr–Te1 (2.74 Å) don't count, since on relaxing one of the two atoms goes back to its own site."]}, "run_times": {"this_property": ["The learned potential PET-OMat, relaxations of a supercell with an antisite pair, 2 runs (56 atoms): 42 s (5 defect positions) and 84 s (12 defect positions) on 16 vCPUs (AMD EPYC).", "r²SCAN relaxation in a fixed cell, 31 runs (56 atoms, 18 k-points, spin-polarised): from 4.8 min (6 steps) to 47 min (34 steps) on 16 vCPUs, summing to 6.6 h.", "r²SCAN single point, 23 runs (spin-polarised): from 42 s (7 atoms, 1,024 k-points) to 39 min (56 atoms, 128 k-points) on 16 vCPUs, summing to 2.8 h.", "r²SCAN single point (7 atoms, 144 k-points, spin-polarised): 38 s on 4 vCPUs (Intel Xeon).", "Together these used 152 vCPU-hours.", "Its runs, timed or not, include those on the perfect crystal."]}}